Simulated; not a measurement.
{"film": "Cu", "face": "Cu(111)", "precursor": "[Cu(Me-amd)]2", "co_reactants": ["O3"], "abbreviations": {"HMe-amd": "N,N'-dimethylacetamidine, C4H10N2", "Me-amd": "N,N'-dimethylacetamidinate, C4H9N2"}, "about": "A calculated cycle of thermal atomic layer deposition (ALD), in growth on one face of the film itself, so it says nothing of nucleation on another material. Its values are calculated, and use a measurement only where they say so. The precursor and the process may never have been tried, and volatility wasn't calculated. * marks an adsorbed species, (g) a gas and (s) a solid. Formulas show which atoms are joined, and no multiple bonds.", "caveat": "In rev-vdW-DF2's tests of this slab with Cl, CO and an adatom, a finer k-mesh than the energies' moved an energy of adsorption by up to 0.02 eV (1.4%), a wider cell (where the site was the same) by 0.03 eV (2.2%), and more held layers by 0.04 eV (3.0%), where the percentages are of those energies' mean size.", "series": ["Thermal ALD on Cu(111) with O3, in which the metal's precursor changes", "Thermal ALD on Cu(111) from [Cu(Me-amd)]2, in which the co-reactant changes", "Thermal ALD from [Cu(Me-amd)]2 and O3, in which the film or its face changes"], "conditions": "[Cu(Me-amd)]2 at 10 Pa for 2 s, then O3 at 100 Pa for 10 s, each followed by 5 s in vacuum. Single Cu(Me-amd) units are in equilibrium with larger molecules, which are taken to land as such units with no barrier.", "method": {"slab": "The slab was cut from the crystal at rev-vdW-DF2's lattice (a = 3.608 Å), and is 6.2 Å thick, with its lowest 50% of atoms held.", "dft": "Plane-wave PAW DFT in our DFT code. Each adsorbed fragment and each step was calculated alone on a slab about 11 to 14 Å wide. Learned potentials proposed poses and paths, and rev-vdW-DF2 gave the structures and the adsorbates' harmonic vibrations. r²SCAN+rVV10, optB88-vdW and RPBE are single points on those. optB88-vdW is close kin to rev-vdW-DF2, so their agreement shows little. RPBE has no dispersion, and can leave a molecule unbound on those structures, which acts as a false barrier to its landing, so its kinetics means little for bulky precursors.", "network": "The steps were listed by rule: the loss of each ligand, the scissions of small fragments, chosen transfers of H and of ligands, and the ways to volatile products. A step outside that list may be faster. A metal complex or silane that any of our cycles doses is taken only in the pose in which it lands, even where a step makes it on the face. Some have a form that is lower by 0.2 to about 2 eV, so such a step can be far too slow. A larger ligand breaks down only by the one or two routes that a rough search with the learned potential PET-MAD found easiest, and takes H in one order. That choice matters: for one Ru precursor, adding other cycles' carbon fragments cut the growth 7 to 600 times, and the precursor's own deposition thousands of times.", "rates": "Harmonic transition-state theory, on the adsorbates' own modes less a saddle's lowest, with those under 50 cm⁻¹ raised to that, and ideal gases with their full entropy. There's no tunnelling, and equivalent paths count once. Diffusion and a molecule's landing in its adsorbed state are assumed to have no barrier. An atom joins or leaves a solid, with no barrier, as a bare adatom. On a flat face a lone one usually lies well above the solid, so the last ligand may leave more easily at a real step or island. A metal atom can also do so with one of the face's O, as at a kink, and in a further run with one halogen. Either can give etching, which may or may not be real. Where DFT's layers of a compound film's own elements, or of Al or Zn, gather into islands, atoms also pass straight between those and the solids, which can speed etching as well as growth, though a step's values are a lone adatom's. Other atoms first have to leave theirs.", "simulation": "Our own mean-field rate equations, with 15 sites a nm² and nothing fitted to measurements, ran from the clean face for up to 100 cycles. Residues can go on building up for thousands, so even a growth that isn't marked as still changing may later fall, or stop. By-products never return, one with a metal, Si or B but no C or H leaves no faster than its vapour pressure in that functional allows (where it isn't also a reactant, and the calculated solids and 100 Pa of O2 can make it up; RPBE's is often many powers of ten above the others', and can give false etching), and the face keeps its structure. In a cycle, residues stay on top and block the face, and a solid that their chemical potentials favour is only noted. The precursor was also run by itself, on the steps that all its cycles on this face share, and once more with its metal's carbides, nitrides, oxides and phosphides free to grow and one atomic layer of the film within reach. Any carbon of its own can also become graphite, with no barrier, in a third such run, and in no other. In those three its own O, and its N except on a nitride, are crowded as its other fragments are. No other solid has a surface of its own, so the model can miss the growth of an oxide that ends a real window. The cycles ended sooner only where they repeated exactly, or were very slow to integrate. Any others are marked as still changing if their deposit varied by over 5% plus 0.005 atoms a nm² in the last 30, unless they swing. A swing's mean can depend on the time steps. Bare foreign adatoms that are under 1e-20 a site name no solid, unless the face also holds islands of them, or bare carbon chains.", "crowding": "A fragment's binding weakens as in DFT's layers of it, or of one with the same two or more atoms other than H, and steeply beyond the densest, which a small cell can make too sharp for a large ligand. Any other, and NH3, is raised by the layer's spreading pressure times its van der Waals footprint, and if it's volatile by at most its binding. Any attraction in DFT's layers is left out, unless single atoms gather into islands. A gas with a calculated vapour pressure counts as volatile above 1e-4 Pa, a sharp switch that can itself start or stop the growth. Only this cycle's own layers lend their curves, so another cycle on this face may crowd the same fragment differently. A molecule that may lie on top of the layer takes almost no room, so one that evaporates slowly can pile up past a layer. A metal complex's saddle is raised as its reactants are, and any other by the mean of its two sides. There are no hydrogen bonds between unlike species, so NH3 and H2O are hindered too much. In 5678 of our rev-vdW-DF2 calculations of a fragment or a saddle in a layer of another, made after this rule was chosen, the mean rise was 0.52 eV, and 0.80 eV by this rule, whose mean error was 0.50 eV (77% of the rises' mean size). 40% of those layers were of O, CO, Cl or F, and 75% on pure metals. A full layer can jam, since a step's products need their whole size in it, which can give a false lack of growth. Growth can be very sensitive to those sizes: making one residue 7% smaller cut one cycle's a hundredfold, and giving fragments that differ only in H their own sizes, in place of one, moved some onsets by over 200 K, in several functionals alike. The model also assumes that H crowds only H, that bare metal atoms crowd only each other, that a co-reactant's own O, N, halogen, Si, B, Al or Zn species crowd only each other (but for O beside a halide or oxide precursor), and that all the rest crowd each other. In DFT's layers those groups do crowd each other. The assumption stands in for a real layer's defects and for reactions on top of it, so the groups' amounts can add up to more than a real face holds. One further run has a single group. Where a layer was calculated in two cells, and its lone fragment binds more strongly in the wider one than in the narrower, that gain is left out, as is any smaller repulsion."}, "checks_against_measurements": ["This model missed our pass mark against published processes (70% of each outcome right, and temperatures within 50 K, better than guessing their median and 75% in order). So did an earlier version, whose cases guided its changes. It ran at its own doses, on flat faces, and is fitted to no case, but wasn't built blind to any. Growth counted, self-limited or not, at any temperature that the paper tried, unless one foreign solid stayed favoured. The figures are rev-vdW-DF2's. Its new cases are too few for a pass. Of 6 processes that grew the metal, it grew it in 3, but all of those are just old cases with one more dose. In 6 that grew an oxide or a nitride, it grew no metal, but nothing else either. For 7 precursors, its temperatures of decomposition were a mean 219 K from the published ones (42% of the absolute temperature; +162 K with its sign), or 120 K (23%; +40 K) if their carbon can become graphite, against 85 K for guessing their median. Many of the published ones are only upper bounds, and one is disputed. On the old cases, which are no test of the changes, it grew the metal in 19 of the 24 that did (RPBE in 4, and rev-vdW-DF2 in 2 if every adsorbate crowds every other), and wrongly in 3 of the 11 that didn't. It was off by 78 K (16%; +58 K) in 18 lowest reported temperatures of growth, against 47 K for guessing, and by 267 K (50%; +255 K) in 8 of decomposition, or 126 K (24%; +37 K) with graphite, against 86 K. Temperatures outside 50 to 650 °C count as those ends, and without graphite 9 of the 15 precursors didn't decompose below 650 °C. Most of the processes that grew the metal burn the ligands of Ru, Rh or Ir, and none confirms the model's growth from a chloride, or of a silicide or an aluminide.", "The model also missed our pass mark on published processes for Co, Cu, Ni, Pt, W and four nitrides, with no silicide or aluminide among them. They were listed beforehand, but the model was then changed after runs on closely related cycles, and a few weren't calculated. In rev-vdW-DF2 it grew the metal in 13 of 15 that did (7 if every adsorbate crowds every other, and 4 in RPBE), though two of those were only a Cu precursor's own decomposition. The count stayed at 13 until more of nitrogen's steps were added, which made it 14, but that came after these results had been seen, so the gain is no test. It grew the metal in just 2 of 12 more that had been set aside as poorer tests. It grew a conducting nitride in 2 of 10 that did, and only from 450 °C. Of 28 that gave an oxide, another nitride or nothing, it wrongly grew the conductor in 11 (4 with that crowding), and nothing in 14. With O₂ or O₃ as the only co-reactant, all 12 processes of Co, Cu, Ni and W really gave oxides, but it gave the metal in 7. It was off by a mean 122 K (23% of the absolute temperature; +89 K with its sign) in 11 lowest reported temperatures of growth, most of all on the nitrides, against 79 K for guessing their median. In 11 temperatures of decomposition, many only bounds and none on Cu or Ni, it was off by 264 K (51%; +264 K), or 135 K (26%; +84 K) with graphite, against 66 K. Those figures count as 650 °C the 2 that didn't grow below that, and the 7 that didn't decompose (1 with graphite).", "Against the tabulated enthalpies of 26 whole reactions of 12 precursors (halides, carbonyls and RuO₄), for each molecule of precursor, the mean absolute error was 1.57 eV (47% of the mean size) in rev-vdW-DF2, 1.59 (47%) in r²SCAN+rVV10, 1.94 (57%) in optB88-vdW and 1.76 (52%) in RPBE. Every one was too far uphill in every method, so the methods' spread doesn't show this error. VASP repeated three of them in all but RPBE, and was a further 0.05 to 0.36 eV uphill (2% to 13% of the error). In rev-vdW-DF2, 93 differences between them of over 0.3 eV (5.1 on average) were 15% off, and 95% had the right sign. So rev-vdW-DF2 missed our pass mark (0.5 eV and 15%). For 3 that burn two precursors' ligands, the mean absolute error was 5.53 eV (8.9% of the mean size) in rev-vdW-DF2, 4.46 (7.1%) in r²SCAN+rVV10, 5.67 (9.1%) in optB88-vdW and 4.88 (7.8%) in RPBE. So rev-vdW-DF2 missed our pass mark (the same).", "Against 15 barriers of small molecules on Ru, Rh, Ir and NiAl, derived from measurements (three are those of functionals that match molecular beams, one of them RPBE), the mean absolute error was 0.41 eV (46% of the mean size) in rev-vdW-DF2, 0.50 (55%) in r²SCAN+rVV10, 0.35 (39%) in optB88-vdW and 0.16 (18%) in RPBE. On average rev-vdW-DF2 put the 7 from the gas 0.56 eV (77%) too low, the 5 splittings on the surface 0.29 eV (31%) too low and the 3 recombinations 0.28 eV (22%) too high. In rev-vdW-DF2, 29 differences between them of over 0.2 eV (0.87 on average) were 58% off, and 86% had the right sign. So rev-vdW-DF2 missed our pass mark (0.2 eV and 25%, with differences under 50% off and 85% right in sign). RPBE met it. Trends between faces are barely tested. No measured case had a halogen, a precursor or a large ligand, or was on Mo or a silicide.", "Against 9 binding energies of H, O and small molecules on Ru, Rh and Ir, derived from measurements, the mean absolute error was 0.33 eV (29% of the mean size) in rev-vdW-DF2, 0.49 (43%) in r²SCAN+rVV10, 0.33 (29%) in optB88-vdW and 0.29 (25%) in RPBE. In rev-vdW-DF2, all of them were too strong. RPBE's error is mostly that of NH₃ and two alkanes, which it binds too weakly or not at all. In rev-vdW-DF2, 7 differences between them of over 0.2 eV (0.61 on average) were 25% off, and 100% had the right sign. So rev-vdW-DF2 missed our pass mark (0.2 eV and 25%, with differences under 50% off and 85% right in sign). Trends between faces are barely tested. No measured case had a halogen, a precursor or a large ligand, or was on Mo or a compound."], "this_network": {"fragments": 97, "steps": {"with a saddle": 184, "with no saddle on their lowest proposed path": 2, "with an estimated top": 1}, "layers": 17}, "how_steps_are_given": "Each functional's list is the reaction energy and the barrier (electronic, in eV), and log10 of the rate constant per second at 200, 300 and 400 °C. All are for the bare face, and count from reactants that lie apart, so crowding changes them. A rate is the constant times each reactant's coverage, and a landing's is for one site at its dose's pressure. The bonds and the prefactor are rev-vdW-DF2's, and the prefactor goes with the electronic barrier at 300 °C. The lists of fastest steps rank only scissions, chosen transfers and desorption, and not additions or most other reverse steps, which may be faster.", "cycle": {"simulation": "rev-vdW-DF2's at 175 °C", "outcome": "unlimited growth", "its last cycle's balance for each Cu atom, to two figures, without traces but with side reactions, which an endless supply of gas can make huge": "0.5 [Cu(Me-amd)]2(g) + 100000 O3(g) → Cu(s) + 0.46 HMe-amd(g) + 0.22 CH3NC(CH3)NCO(g) + 0.32 CH3NC(CH3)NCH2(g) + 0.092 H2(g) + 160000 O2(g) + 0.16 H2O(g)", "route": "One closed route along that cycle's net flows, for one unit of Cu. Others run beside it, so its net reaction needn't be the balance. On balance this route takes up no O3.", "net": {"reaction": "1/2 [Cu(Me-amd)]2(g) → Cu(s) + 1/2 HMe-amd(g) + 1/2 CH3NC(CH3)NCH2(g)", "electronic energy, and free energy at 200, 300 and 400 °C with each gas at 1 bar, in eV": {"rev-vdW-DF2": [0.1, -0.41, -0.51, -0.61], "r²SCAN+rVV10": [0.01, -0.5, -0.6, -0.7], "optB88-vdW": [0.14, -0.37, -0.47, -0.57], "RPBE": [0.04, -0.48, -0.57, -0.67]}, "agreement": "The functionals agree on the sign at 300 °C, where they differ by up to 0.13 eV, or 24% of its mean size.", "by_other_methods": {"about": "Enthalpy at 298 K, partly from measurement. The gases and the solid's free atoms are in each method, in Gaussians, with rev-vdW-DF2's vibrations. The atoms condense by their elements' measured enthalpies of sublimation (CRC Handbook, 2000), and a compound forms from its elements in rev-vdW-DF2. It has no spin–orbit coupling, whose lowering of a heavy atom would put deposition further downhill. No rate or simulation uses it. Against the tabulated enthalpies of 12 reductions of gaseous halides and oxides by H₂, the mean absolute error was 0.46 eV (20% of the mean size) in ωB97M-V, 0.55 (23%) in ωB97M(2) and 0.35 (15%) in CCSD(T). So ωB97M-V missed our pass mark (0.5 eV and 15%). On the 26 reactions by which the slabs' methods were checked, the mean absolute error was 0.72 eV (21% of the mean size) in ωB97M-V, 0.85 (25%) in ωB97M(2) and 0.32 (9.4%) in CCSD(T). On the 3 that burn ligands, the mean absolute error was 1.68 eV (2.7% of the mean size) in ωB97M-V, 1.68 (2.7%) in ωB97M(2) and 0.32 (2.1%) in CCSD(T) (on the 1 that gave a value). No scored case had Rh or Ir.", "enthalpy_at_25_°C_eV": {"CCSD(T)": 0.49, "ωB97M-V": 0.08, "ωB97M(2)": 0.44}}}, "doses": [{"dose": "[Cu(Me-amd)]2", "sum": "1/2 [Cu(Me-amd)]2(g) → Cu(s) + 1/2 HMe-amd(g) + 1/2 CH3NC(CH3)NCH2(g)", "steps": [{"step": "[Cu(Me-amd)]2(g) → 2 Cu(Me-amd)*", "times": "1/2", "rev-vdW-DF2": [-1.47, 0.0, 3.7, 3.6, 3.6], "r²SCAN+rVV10": [-2.26, 0.0, 3.7, 3.6, 3.6], "optB88-vdW": [-1.63, 0.0, 3.7, 3.6, 3.6], "RPBE": [0.97, 0.97, -12.7, -10.7, -9.3]}, {"step": "Cu(Me-amd)* → Cu* + Me-amd*", "rev-vdW-DF2": [0.08, 0.15, 11.3, 11.5, 11.7], "r²SCAN+rVV10": [0.14, 0.2, 10.7, 11.0, 11.3], "optB88-vdW": [0.07, 0.13, 11.4, 11.6, 11.8], "RPBE": [-0.04, 0.13, 11.5, 11.7, 11.9], "bonds_at_the_saddle": "Cu–N 2.87 Å", "log10_prefactor": 12.8}, {"step": "Me-amd* → CH3NC(CH3)NCH2* + H*", "times": "1/2", "rev-vdW-DF2": [0.62, 1.21, 1.4, 3.4, 4.8], "r²SCAN+rVV10": [0.46, 1.18, 1.7, 3.6, 5.0], "optB88-vdW": [0.7, 1.29, 0.6, 2.7, 4.2], "RPBE": [0.85, 1.39, -0.5, 1.8, 3.4], "bonds_at_the_saddle": "C–H 1.85 Å", "log10_prefactor": 14.0}, {"step": "Me-amd* + H* → HMe-amd*", "times": "1/2", "rev-vdW-DF2": [-0.02, 0.79, 5.1, 6.5, 7.5], "r²SCAN+rVV10": [0.19, 0.92, 3.7, 5.3, 6.5], "optB88-vdW": [-0.05, 0.83, 4.6, 6.1, 7.2], "RPBE": [-0.26, 0.82, 4.7, 6.2, 7.3], "bonds_at_the_saddle": "N–H 1.51 Å", "log10_prefactor": 13.4}, {"step": "HMe-amd* → HMe-amd(g)", "times": "1/2", "rev-vdW-DF2": [1.0, 1.0, 7.5, 9.1, 10.3], "r²SCAN+rVV10": [1.24, 1.24, 4.8, 7.0, 8.4], "optB88-vdW": [1.09, 1.09, 6.5, 8.3, 9.6], "RPBE": [-0.1, 0.0, 13.0, 13.1, 13.1], "log10_prefactor": 17.9}, {"step": "CH3NC(CH3)NCH2* → CH3NC(CH3)NCH2(g)", "times": "1/2", "rev-vdW-DF2": [1.54, 1.54, 2.7, 5.4, 7.3], "r²SCAN+rVV10": [2.03, 2.03, -2.5, 1.1, 3.6], "optB88-vdW": [1.55, 1.55, 2.6, 5.3, 7.2], "RPBE": [0.09, 0.09, 13.0, 13.1, 13.1], "log10_prefactor": 19.0}, {"step": "Cu* → Cu(s)", "reaction_energy_eV": {"rev-vdW-DF2": -0.81, "r²SCAN+rVV10": -0.97, "optB88-vdW": -0.76, "RPBE": -0.7}}]}]}, "competing_reactions": {"fastest_steps_of_each_reactant_and_ligand": {"Cu(Me-amd)*": [{"step": "Cu(Me-amd)* → Cu* + Me-amd*", "values": "as above"}, {"step": "Cu(Me-amd)* + H* → Cu* + HMe-amd*", "note": "Its top is the highest of several saddles.", "rev-vdW-DF2": [0.05, 0.77, 6.0, 7.3, 8.3], "r²SCAN+rVV10": [0.33, 0.94, 4.1, 5.8, 7.0], "optB88-vdW": [0.02, 0.79, 5.6, 7.1, 8.1], "RPBE": [-0.3, 0.68, 6.8, 8.1, 8.9], "bonds_at_the_saddle": "Cu–N 1.99 Å, N–H 1.57 Å", "log10_prefactor": 14.1}, {"step": "Cu(Me-amd)* + O* → Cu(CH3NC(CH3)NCH2)* + OH*", "rev-vdW-DF2": [0.03, 0.8, 5.9, 7.1, 8.0], "r²SCAN+rVV10": [-0.05, 0.95, 4.2, 5.7, 6.8], "optB88-vdW": [0.13, 0.82, 5.6, 6.9, 7.8], "RPBE": [-0.08, 0.76, 6.3, 7.5, 8.3], "bonds_at_the_saddle": "C–H 1.46 Å, H–O 1.15 Å", "log10_prefactor": 14.1}, {"step": "Cu(Me-amd)* → Cu(Me-amd)(g)", "rev-vdW-DF2": [3.0, 3.0, -11.6, -6.2, -2.5], "r²SCAN+rVV10": [3.62, 3.62, -18.2, -11.6, -7.1], "optB88-vdW": [3.09, 3.09, -12.6, -7.0, -3.2], "RPBE": [1.47, 1.47, 4.7, 7.2, 9.0], "log10_prefactor": 20.2}], "O3*": [{"step": "O3* → O2* + O*", "rev-vdW-DF2": [-1.63, 0.03, 12.7, 12.8, 12.8], "r²SCAN+rVV10": [-1.96, 0.07, 12.4, 12.5, 12.6], "optB88-vdW": [-1.66, 0.03, 12.8, 12.8, 12.8], "RPBE": [-1.41, 0.04, 12.6, 12.7, 12.7], "bonds_at_the_saddle": "O–O 1.64 Å", "log10_prefactor": 13.1}, {"step": "O3* → O3(g)", "rev-vdW-DF2": [2.43, 2.43, -8.5, -4.1, -1.1], "r²SCAN+rVV10": [3.0, 3.0, -14.6, -9.1, -5.3], "optB88-vdW": [2.55, 2.55, -9.8, -5.2, -2.0], "RPBE": [1.52, 1.52, 1.2, 3.9, 5.7], "log10_prefactor": 17.2}], "Me-amd*": [{"step": "Me-amd* + O* → CH3NC(CH3)NCH2* + OH*", "rev-vdW-DF2": [0.05, 0.86, 4.6, 5.9, 6.9], "r²SCAN+rVV10": [-0.04, 0.98, 3.3, 4.9, 6.0], "optB88-vdW": [0.12, 0.91, 4.1, 5.5, 6.5], "RPBE": [0.27, 0.97, 3.5, 5.0, 6.1], "bonds_at_the_saddle": "C–H 1.45 Å, H–O 1.16 Å", "log10_prefactor": 13.5}, {"step": "Me-amd* → CH3NC(CH3)NCH2* + H*", "values": "as above"}]}, "the_precursor_alone": {"about": "One dose and purge of the precursor on the clean face at 400 °C, in rev-vdW-DF2's simulation.", "gases_given_off_less_taken_up_per_nm2": {"CH3NC(CH3)NCH2(g)": 120000, "[Cu(Me-amd)]2(g)": -120000, "HMe-amd(g)": 120000, "H2(g)": 2400, "CH3CHNCH3(g)": 78, "HCN(g)": 76, "CH3NCCH2(g)": 0.046}, "left_on_each_nm2": {"CN*": 2.0}, "one_of_its_routes": "[Cu(Me-amd)]2(g) → 2 Cu(s) + HMe-amd(g) + CH3NC(CH3)NCH2(g)", "steps": [{"step": "[Cu(Me-amd)]2(g) → 2 Cu(Me-amd)*", "values": "as above"}, {"step": "Cu(Me-amd)* → Cu* + Me-amd*", "times": "2", "values": "as above"}, {"step": "Me-amd* → CH3NC(CH3)NCH2* + H*", "values": "as above"}, {"step": "Me-amd* + H* → HMe-amd*", "values": "as above"}, {"step": "HMe-amd* → HMe-amd(g)", "values": "as above"}, {"step": "CH3NC(CH3)NCH2* → CH3NC(CH3)NCH2(g)", "values": "as above"}, {"step": "Cu* → Cu(s)", "times": "2", "values": "as above"}]}, "by_thermodynamics": {"about": "Each reactant's most favourable overall reaction by itself or with the film, whatever its rate, among the calculated solids and this network's gases, by rev-vdW-DF2's free energy at 300 °C.", "[Cu(Me-amd)]2": {"reaction": "[Cu(Me-amd)]2(g) → 2 Cu(s) + 7/2 C(s) + 2 N2(g) + 9/2 CH4(g)", "electronic energy, and free energy at 200, 300 and 400 °C with each gas at 1 bar, in eV": {"rev-vdW-DF2": [-3.66, -7.67, -8.4, -9.12], "r²SCAN+rVV10": [-4.01, -8.01, -8.75, -9.47], "optB88-vdW": [-3.77, -7.77, -8.5, -9.22], "RPBE": [-4.33, -8.33, -9.06, -9.79]}, "agreement": "The functionals agree on the sign at 300 °C, where they differ by up to 0.66 eV, or 8% of its mean size."}, "O3": {"reaction": "6 Cu(s) + O3(g) → 3 Cu2O(s)", "electronic energy, and free energy at 200, 300 and 400 °C with each gas at 1 bar, in eV": {"rev-vdW-DF2": [-5.54, -4.78, -4.64, -4.49], "r²SCAN+rVV10": [-6.23, -5.47, -5.32, -5.18], "optB88-vdW": [-6.18, -5.42, -5.28, -5.13], "RPBE": [-4.46, -3.7, -3.56, -3.41]}, "agreement": "The functionals agree on the sign at 300 °C, where they differ by up to 1.76 eV, or 37% of its mean size."}}, "decomposition_in_the_gas": {"method": "Single points in Gaussian bases in our DFT code, on PBE0-D3(BJ) structures, for the single steps that a search with the learned potential OrbMol-v2 found likeliest. Saddles have transition-state theory's rates, and bonds that break without one a ceiling, from rejoining at every collision. The rates are for 10 Pa of the vapour in 100 Pa of N2, and are forward ones alone, so less is lost where the products rejoin. Surfaces, chains and routes of several steps aren't counted, and can be far faster. Against 5 measured rates of silanes' and aluminium alkyls' eliminations at high pressure, the rates were off by a mean factor of 18.1 in ωB97M-V, 19.8 in PBE0-D3(BJ) and 86.0 in r²SCAN-D4. As free-energy barriers, in ωB97M-V, 8 differences between them of over 0.2 eV (0.68 on average) were 29% off, and 100% had the right sign. So ωB97M-V missed our pass mark (tenfold, with differences under 50% off and 85% right in sign). No transition metal's rate was checked, nor the slowing at low pressure. These rates aren't in the simulation.", "[Cu(Me-amd)]2": {"fastest_at_400_°C": "Cu(Me-amd) → CuH + CH3NC(CH3)NCH2", "doubts": ["These are the rates of the route through single Cu(Me-amd) alone, and neither the vapour's rate nor a ceiling on it: at 300 °C it's mostly oligomers, which may decompose far faster by themselves."], "log10 of the calculated channels' forward rate per second at 200, 300 and 400 °C": {"ωB97M-V": [-14.0, -7.5, -3.3], "PBE0-D3(BJ)": [-16.1, -9.0, -4.3], "r²SCAN-D4": [-18.1, -10.8, -6.0], "ωB97M(2)": [-18.1, -10.6, -5.7], "CCSD(T)": [-17.8, -10.3, -5.5]}, "notes_on_the_results": {"doubts": ["The splitting of Cu2(Me-amd)2 isn't counted as decomposition. In ωB97M-V, under 0.1% of the formula units in 10 Pa are single Cu(Me-amd) at 100 °C, and under 0.1% at 400 °C. The total lacks their reactions with each other, and the oligomers' own channels."]}}, "O3": {"fastest_at_400_°C": "O3 → O2 + O", "log10 of a ceiling on the calculated channels' forward rate per second at 200, 300 and 400 °C": {"ωB97M-V": [0.5, 1.8, 2.7], "PBE0-D3(BJ)": [0.5, 1.8, 2.7], "r²SCAN-D4": [-1.4, 0.2, 1.4], "ωB97M(2)": [0.3, 1.6, 2.5], "CCSD(T)": [-1.6, 0.1, 1.3]}}}}, "simulated_growth": {"about": "Simulated every 25 °C. Growth is the metal's atoms a nm² in the last cycle, and counts from 0.15. It's unlimited, as in chemical vapour deposition, if it's over 30 or if a dose of the precursor by itself still deposits over a quarter as much after 200 to 1,900 s of it, on the shared steps, which lack any traps or routes that this cycle's add. That deposit may then still be changing, by tenfold or more. What one reactant deposits otherwise is named at about that share, and etching is a net loss of the metal. Such rates assume an endless supply of gas. Self-limited growth needn't be saturated, since the cycle may clear the residues that stop a reactant by itself. A window is where growth is self-limited, the metal's share of the deposit is within 9 at.% of the film's, the precursor doesn't go on depositing with its residues, and no foreign solid is named. One is named only if it's favoured at the end of every dose (in unlimited growth, of the precursor's), among the elements and the incomplete set of compounds, nearly all binary, that were calculated. The face also has to hold over one atom a nm² of each of its foreign elements, even if only in whole ligands, so a solid may be favoured within a window too. Of several, the one that gains most for each of its atoms is named, though another may be more stable. All four functionals put every checked deposition from a halide, a carbonyl or RuO4 too far uphill, by about half of its enthalpy's mean size, so a lack of growth, or etching, may be false even where they agree.", "doubt": "With O2 or O3 alone, all 12 checked published processes of Co, Cu, Ni and W gave oxides, which can't grow in these cycles, so the growth of metallic Cu is probably false. As the precursor lands, a ligand already lets go of much of its hold on the metal, so its binding includes that, and its first barriers aren't those of the whole molecule. Whether a search finds such a form is partly chance, and can make similar precursors' binding differ by over 2 eV. The precursor's carbon has no sink in the model's main runs, so any that stays shuts the face, and limits the growth by assumption. A lack of deposition by the precursor alone, or a window's upper end, is therefore no sign that it's stable. In the other limit, if its carbon can also become graphite with no barrier, which may be too easy, the precursor alone first goes on depositing at 125 °C in rev-vdW-DF2. Only bare C atoms and chains become graphite, so any other fragments can jam the face, and delay that by over 100 K. CuO leaves as fast as its vapour pressure in the model allows at 600 to 650 °C in RPBE. That rate is an upper bound, and the pressure can be several powers of ten off, so any etching, onset or end of growth there is unsure. Near or below the simulated amounts of O*, DFT's layers rebuild the face or react, so their saturation is unsure, and a real face may go on reacting.", "rev-vdW-DF2": {"outcomes": {"50 to 150 °C": "no growth of Cu, with solid CuO favoured", "175 to 375 °C": "unlimited growth", "400 to 525 °C": "unlimited growth, with solid C favoured", "550 to 650 °C": "unlimited growth"}, "°C": [100, 150, 200, 250, 300, 350, 400], "Cu in a cycle": [0, 0, 140, 2300, 23000, 120000, 240000], "Cu from the precursor alone, with no sink for its carbon": [0.11, 6.2, 170, 2400, 23000, 120000, 240000], "Cu from the precursor alone, if its residues can form solids, and its carbon graphite, with no barrier": [0.11, 6.2, 170, 2400, 23000, 120000, 240000], "still_changing_in_the_last_cycle": "175 to 200 °C", "earlier_cycles_that_did_grow_where_the_last_doesn't,_if_ten_or_more": {"150 °C": 34}, "C left in broken ligands by its first dose": [0.28, 2.1, 1.2, 0.32, 0.34, 1.1, 2.0], "at_150_°C_where_the_cycles_give_no_growth": {"left_on_each_nm2": {"O*": 9.6, "CuO(Me-amd)*": 1.6, "CN*": 0.77, "CH3NC(CH3)NC*": 0.29}, "most_limiting_step": "Cu(Me-amd)* → Cu* + Me-amd*, in the dose and purge of [Cu(Me-amd)]2. Its barrier on the bare face is 0.15 eV. Made ten times faster both ways, it raises the growth a few cycles later from 4.6e-06 to 3.9e-05, the most of 34 tried that pile up no residue. Over the last 20 of 200 more cycles the mean growth is 3.3e-05 with that haste, and 3.3e-06 without. It makes a bare adatom, which real growth may not need."}}, "r²SCAN+rVV10": {"outcomes": {"50 to 250 °C": "no growth of Cu, with solid CuO favoured", "275 to 375 °C": "unlimited growth", "400 to 650 °C": "unlimited growth, with solid C favoured"}, "°C": [100, 150, 200, 250, 300, 350, 400], "Cu in a cycle": [0, 0, 0, 0, 32000, 140000, 240000], "Cu from the precursor alone, with no sink for its carbon": [1.7, 37, 81, 1800, 33000, 170000, 240000], "Cu from the precursor alone, if its residues can form solids, and its carbon graphite, with no barrier": [1.7, 37, 81, 1800, 33000, 170000, 240000], "still_changing_in_the_last_cycle": "250 °C", "earlier_cycles_that_did_grow_where_the_last_doesn't,_if_ten_or_more": {"250 °C": 89}, "C left in broken ligands by its first dose": [0.32, 1.7, 4.7, 1.5, 1.5, 2.0, 4.1], "at_250_°C_where_the_cycles_give_no_growth": {"left_on_each_nm2": {"O*": 9.5, "CN*": 4.9, "CuO(Me-amd)*": 0.55}, "most_limiting_step": "The face is still slowly filling with C and N, of which the doses remove less than they bring."}}, "optB88-vdW": {"outcomes": {"50 to 75 °C": "no growth of Cu, with solid CuO favoured", "100 °C": "self-limited growth, with solid Cu2O favoured", "125 to 150 °C": "self-limited growth", "175 to 400 °C": "unlimited growth", "425 to 500 °C": "unlimited growth, with solid C favoured", "525 to 650 °C": "unlimited growth"}, "°C": [100, 150, 200, 250, 300, 350, 400], "Cu in a cycle": [3.6, 9.7, 37, 500, 5600, 36000, 160000], "Cu from the precursor alone, with no sink for its carbon": [0.13, 1.8, 30, 490, 5600, 36000, 160000], "Cu from the precursor alone, if its residues can form solids, and its carbon graphite, with no barrier": [0.13, 1.8, 30, 490, 5600, 36000, 160000], "still_changing_in_the_last_cycle": "225 °C", "C left in broken ligands by its first dose": [0, 0.39, 0.29, 0.1, 0.036, 0.19, 0.43], "at_75_°C_where_the_cycles_give_no_growth": {"left_on_each_nm2": {"O*": 10, "CuO(Me-amd)*": 2.1}, "most_limiting_step": "The face is still slowly filling with C and N, of which the doses remove less than they bring."}}, "RPBE": {"outcomes": {"50 to 250 °C": "no growth of Cu, with solid CuO favoured", "275 to 375 °C": "no growth of Cu, with solid Cu2O favoured", "400 to 650 °C": "unlimited growth"}, "°C": [100, 150, 200, 250, 300, 350, 400], "Cu in a cycle": [0, 0, 0, 0, 0, 0.013, 0.17], "Cu from the precursor alone, with no sink for its carbon": [0, 0, 0, 0, 0, 0.012, 0.12], "Cu from the precursor alone, if its residues can form solids, and its carbon graphite, with no barrier": [0, 0, 0, 0, 0, 0.012, 0.12], "C left in broken ligands by its first dose": [0, 0, 0, 0, 0, 0, 0], "at_375_°C_where_the_cycles_give_no_growth": {"left_on_each_nm2": {"O*": 6.7}, "most_limiting_step": "Cu(Me-amd)(g) → Cu(Me-amd)*, in the dose and purge of [Cu(Me-amd)]2. Its barrier on the bare face is 0.00 eV. Made ten times faster both ways, it raises the growth a few cycles later from 0.05 to 0.5, the most of 18 tried that pile up no residue. Over the last 20 of 200 more cycles the mean growth is 0.5 with that haste, and 0.05 without."}}, "rev-vdW-DF2, if every adsorbate crowds every other": {"50 to 375 °C": "no growth of Cu, with solid CuO favoured", "400 to 500 °C": "no growth of Cu, with solid Cu2O favoured", "525 °C": "unlimited growth, with solid C favoured", "550 to 650 °C": "unlimited growth"}}, "one_simulated_cycle": {"about": "Cycle 100 of rev-vdW-DF2's simulation at 175 °C, on each nm². Only the largest amounts are given.", "doses": [{"dose": "[Cu(Me-amd)]2", "gases_given_off_less_taken_up": {"[Cu(Me-amd)]2(g)": -12, "HMe-amd(g)": 12, "CH3NC(CH3)NCH2(g)": 7.9, "CH3NC(CH3)NCO(g)": 5.3, "H2O(g)": 4.0, "H2(g)": 2.3}, "left_after_its_purge": {"CN*": 2.3, "CH3NC(CH3)NC*": 0.05}}, {"dose": "O3", "gases_given_off_less_taken_up": {"O2(g)": 3800000, "O3(g)": -2600000, "H2O(g)": 0.0077, "CO2(g)": 0.0056, "HCHO(g)": 0.0051}, "left_after_its_purge": {"O*": 9.3, "CN*": 2.3}}]}, "simulated_window_up_to_400_°C": {"rev-vdW-DF2": "none", "r²SCAN+rVV10": "none", "optB88-vdW": "125 to 150 °C", "RPBE": "none", "agreement": "The functionals disagree on whether there is one.", "rev-vdW-DF2, if every adsorbate crowds every other": "none", "what the precursor's own deposition leaves of each window if its carbon can also become graphite with no barrier": {"optB88-vdW": "125 to 150 °C"}, "solids_within_a_cycle": "At 175 °C rev-vdW-DF2 favours solid CuO after O3, by 0.91 eV an atom. The model keeps such atoms on top, for another dose to remove, so a real film may be less pure, or that solid.", "self-limited growth, without the window's other conditions": {"rev-vdW-DF2": "none", "r²SCAN+rVV10": "none", "optB88-vdW": "100 to 150 °C", "RPBE": "none"}}}